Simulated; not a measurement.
{"formula": "Ba2SrIn2", "space_group": "C2/m", "property": "electric field gradients and quadrupole couplings", "method": {"name": "r²SCAN", "program": "dft", "known_error": "In our tests on 74 crystals, 83 quadrupole couplings of various elements lay typically 10% from the measured ones, and within 25% four times in five, though small ones can be far off."}, "notes": ["The gradients are for atoms at rest. Vzz is the tensor's principal value of largest size. A coupling is the size of eQVzz/h, for the isotope's tabulated quadrupole moment Q (Stone, IAEA, INDC(NDS)-0833, 2021). A site's number counts its element's sites in the structure's order.", "Spin–orbit coupling is left out, which can move the gradients at and beside In. In our tests it moved some heavy elements' by next to nothing, and Bi's in Bi₂Se₃ by over half."], "caution": "Some of these results are doubtful; see the notes after them.", "structure": {"cell": {"a": 10.49, "b": 6.089, "c": 13.225, "beta": 108.45}, "sites": [["Ba", "4i", 0.1211, 0, 0.4033], ["Ba", "4i", 0.2744, 0, 0.7559], ["Sr", "4i", 0.3341, 0, 0.0976], ["In", "4i", -0.0001, 0, 0.1103], ["In", "4i", 0.4455, 0, 0.3853]], "relaxed_in": "r²SCAN", "starting_structure": "a calculated one from the Alexandria database"}, "values": {"sites": {"Ba1": {"Vzz_1e21_V_per_m2": -1.02, "asymmetry": 0.81, "isotope": "137Ba", "quadrupole_coupling_size_MHz": 5.82, "highest_NQR_line_MHz": 3.21}, "Ba2": {"Vzz_1e21_V_per_m2": 5.2, "asymmetry": 0.15, "isotope": "137Ba", "quadrupole_coupling_size_MHz": 29.7, "highest_NQR_line_MHz": 14.9}, "Sr": {"Vzz_1e21_V_per_m2": -1.87, "asymmetry": 0.46, "isotope": "87Sr", "quadrupole_coupling_size_MHz": 13.8, "highest_NQR_line_MHz": 2.26}, "In1": {"Vzz_1e21_V_per_m2": 7.58, "asymmetry": 0.23, "Vzz_axis": "along b", "isotope": "115In", "quadrupole_coupling_size_MHz": 142, "highest_NQR_line_MHz": 23.5}, "In2": {"Vzz_1e21_V_per_m2": 2.7, "asymmetry": 0.37, "Vzz_axis": "along a", "isotope": "115In", "quadrupole_coupling_size_MHz": 50.4, "highest_NQR_line_MHz": 8.31}}}, "ground_state": {"method": "r²SCAN", "program": "dft", "energy_above_hull_meV_per_atom": 21, "magnetic_order": "none"}, "notes_on_the_results": {"notes": ["By Löwdin's projections, In1's p orbital along the axis of Vzz holds 0.76 electrons, and the two across it 0.81 each on average; In2's p orbital along the axis of Vzz holds 0.75 electrons, and the two across it 0.77 each on average. These counts move charge from anions to cations, so they compare only between sites with like neighbours, and to about 0.03 electron. In our tests an imbalance of under 0.2 electron followed the gradient poorly.", "At Ba1, Ba2 and Sr, a coarser mesh of k-points may change the gradient by up to a quarter, or by 0.04 × 10²¹ V/m² where it is small.", "Where the asymmetry is near 1, Vzz's sign and axis say little."]}, "run_times": {"this_property": ["r²SCAN single point with electric field gradients, 2 runs (10 atoms): 25 s (480 k-points) and 40 s (1,152 k-points) on 16 vCPUs (AMD EPYC).", "r²SCAN single point (10 atoms, 240 k-points): 23 s on 16 vCPUs (AMD EPYC).", "Together these used 23 vCPU-minutes."]}}